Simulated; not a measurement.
{"formula": "CaMgNiH4", "space_group": "P2_13", "property": "infrared spectrum", "method": {"name": "r²SCAN, from the harmonic vibrations at Γ and the Born charges", "program": "dft", "known_error": "In our tests of r²SCAN on 200 measured infrared and Raman lines of 41 crystals, half of the frequencies were within 1.6% and nine in ten within 7%, soft ones worst, but no intensity was compared with a measurement."}, "notes": ["By symmetry, the optical modes are 7A + 7E, seen in Raman spectra alone; and 20T, seen in both Raman and infrared spectra.", "Only a few kinds of bond are examined in naming a mode's motion, so it may also stretch others.", "The lines are at their harmonic, transverse frequencies. Stability away from Γ wasn't calculated. Intensities are areas, averaged over directions and for a mole of the formula as it's written. A relative one has the largest as 100, and is null where symmetry forbids the line. Only the main shares of the kinetic energy are given.", "The remaining notes are on the crystal's structure and ground state.", "The gap in r²SCAN is typically 20 to 30% too narrow, by our tests."], "values": {"infrared_active_lines": 20, "strongest_line_cm-1": 1558, "its_intensity_km_per_mol": 1827, "total_intensity_km_per_mol": 5305, "highest_polar_longitudinal_frequency_cm-1": 1653, "lines": [{"frequency_cm-1": 51, "symmetry": "A", "relative_intensity": null, "raman_active": true, "kinetic_energy": "Ca 80%, Mg 17%"}, {"frequency_cm-1": 74, "symmetry": "T", "relative_intensity": 15, "raman_active": true, "kinetic_energy": "Ca 70%, Ni 18%"}, {"frequency_cm-1": 126, "symmetry": "A", "relative_intensity": null, "raman_active": true, "kinetic_energy": "Ni 78%", "motion": "shifts NiH₄ groups"}, {"frequency_cm-1": 142, "symmetry": "T", "relative_intensity": 0, "raman_active": true, "kinetic_energy": "Ca 58%, Mg 23%, Ni 17%"}, {"frequency_cm-1": 147, "symmetry": "E", "relative_intensity": null, "raman_active": true, "kinetic_energy": "Ni 57%, Ca 24%, Mg 17%", "motion": "shifts NiH₄ groups"}, {"frequency_cm-1": 166, "symmetry": "T", "relative_intensity": 0, "raman_active": true, "kinetic_energy": "Ni 67%, Ca 17%", "motion": "shifts NiH₄ groups"}, {"frequency_cm-1": 168, "symmetry": "E", "relative_intensity": null, "raman_active": true, "kinetic_energy": "Ca 72%, Ni 27%"}, {"frequency_cm-1": 178, "symmetry": "A", "relative_intensity": null, "raman_active": true, "kinetic_energy": "Mg 71%, Ni 17%"}, {"frequency_cm-1": 178, "symmetry": "T", "relative_intensity": 22, "raman_active": true, "kinetic_energy": "Ca 72%, Ni 22%"}, {"frequency_cm-1": 203, "symmetry": "T", "relative_intensity": 0, "raman_active": true, "kinetic_energy": "Ni 90%", "motion": "shifts NiH₄ groups"}, {"frequency_cm-1": 234, "symmetry": "T", "relative_intensity": 7, "raman_active": true, "kinetic_energy": "Mg 54%, Ca 32%"}, {"frequency_cm-1": 291, "symmetry": "T", "relative_intensity": 18, "raman_active": true, "kinetic_energy": "Mg 80%, Ni 15%"}, {"frequency_cm-1": 299, "symmetry": "E", "relative_intensity": null, "raman_active": true, "kinetic_energy": "Mg 81%"}, {"frequency_cm-1": 326, "symmetry": "T", "relative_intensity": 2, "raman_active": true, "kinetic_energy": "Mg 87%"}, {"frequency_cm-1": 489, "symmetry": "T", "relative_intensity": 0, "raman_active": true, "kinetic_energy": "H 99%", "motion": "turns NiH₄ groups"}, {"frequency_cm-1": 499, "symmetry": "T", "relative_intensity": 2, "raman_active": true, "kinetic_energy": "H 99%", "motion": "turns NiH₄ groups"}, {"frequency_cm-1": 510, "symmetry": "E", "relative_intensity": null, "raman_active": true, "kinetic_energy": "H 99%", "motion": "turns NiH₄ groups"}, {"frequency_cm-1": 563, "symmetry": "T", "relative_intensity": 29, "raman_active": true, "kinetic_energy": "H 97%", "motion": "bends NiH₄ groups"}, {"frequency_cm-1": 587, "symmetry": "A", "relative_intensity": null, "raman_active": true, "kinetic_energy": "H 98%", "motion": "bends NiH₄ groups"}, {"frequency_cm-1": 691, "symmetry": "T", "relative_intensity": 35, "raman_active": true, "kinetic_energy": "H 99%", "motion": "bends NiH₄ groups"}, {"frequency_cm-1": 707, "symmetry": "E", "relative_intensity": null, "raman_active": true, "kinetic_energy": "H 99%", "motion": "bends NiH₄ groups"}, {"frequency_cm-1": 722, "symmetry": "T", "relative_intensity": 5, "raman_active": true, "kinetic_energy": "H 100%", "motion": "bends NiH₄ groups"}, {"frequency_cm-1": 769, "symmetry": "T", "relative_intensity": 0, "raman_active": true, "kinetic_energy": "H 99%", "motion": "turns NiH₄ groups"}, {"frequency_cm-1": 821, "symmetry": "A", "relative_intensity": null, "raman_active": true, "kinetic_energy": "H 99%", "motion": "turns NiH₄ groups"}, {"frequency_cm-1": 860, "symmetry": "T", "relative_intensity": 3, "raman_active": true, "kinetic_energy": "H 99%", "motion": "bends NiH₄ groups"}, {"frequency_cm-1": 870, "symmetry": "T", "relative_intensity": 31, "raman_active": true, "kinetic_energy": "H 98%", "motion": "bends NiH₄ groups"}, {"frequency_cm-1": 873, "symmetry": "E", "relative_intensity": null, "raman_active": true, "kinetic_energy": "H 99%", "motion": "bends NiH₄ groups"}, {"frequency_cm-1": 1558, "symmetry": "T", "relative_intensity": 100, "raman_active": true, "kinetic_energy": "H 99%", "motion": "stretches Ni–H antisymmetrically"}, {"frequency_cm-1": 1559, "symmetry": "A", "relative_intensity": null, "raman_active": true, "kinetic_energy": "H 99%", "motion": "stretches Ni–H antisymmetrically"}, {"frequency_cm-1": 1609, "symmetry": "E", "relative_intensity": null, "raman_active": true, "kinetic_energy": "H 99%", "motion": "stretches Ni–H antisymmetrically"}, {"frequency_cm-1": 1619, "symmetry": "T", "relative_intensity": 6, "raman_active": true, "kinetic_energy": "H 99%", "motion": "stretches Ni–H antisymmetrically"}, {"frequency_cm-1": 1624, "symmetry": "T", "relative_intensity": 9, "raman_active": true, "kinetic_energy": "H 99%", "motion": "stretches Ni–H antisymmetrically"}, {"frequency_cm-1": 1652, "symmetry": "T", "relative_intensity": 5, "raman_active": true, "kinetic_energy": "H 100%", "motion": "stretches Ni–H symmetrically"}, {"frequency_cm-1": 1670, "symmetry": "A", "relative_intensity": null, "raman_active": true, "kinetic_energy": "H 100%", "motion": "stretches Ni–H symmetrically"}]}, "structure": {"cell": {"a": 6.697}, "sites": [["Ca", "4a", 0.3212, 0.3212, 0.3212], ["Mg", "4a", 0.6643, 0.6643, 0.6643], ["Ni", "4a", 0.0461, 0.0461, 0.0461], ["H", "4a", 0.9103, 0.9103, 0.9103], ["H", "12b", 0.0483, 0.561, 0.2407]], "relaxed_in": "r²SCAN", "starting_structure": "a calculated one from the Materials Project"}, "ground_state": {"method": "r²SCAN", "program": "dft", "energy_above_hull_meV_per_atom": 0, "magnetic_order": "none"}, "notes_on_the_results": {"notes": ["The Born charges, as means over directions and each element's atoms, are 2.32 for Ca, 1.82 for Mg, −1.87 for Ni and −0.57 for H. A line's dipole needn't follow from the mean Born charges, since their principal values run from 1.39 to 2.04 for Mg and from −1.08 to −0.33 for H. A flat surface's strongest phonon polariton, at which the permittivity is −1, lies at 1575 cm⁻¹."]}, "run_times": {"this_property": ["r²SCAN DFPT Γ-point phonons, permittivity and Born charges with their ground state (28 atoms, 54 k-points, further k-points of its own for the field's response): 55 s on 16 vCPUs (AMD EPYC).", "r²SCAN DFPT Γ-point phonons with their ground state (28 atoms, 250 k-points): 2.4 min on 16 vCPUs (AMD EPYC).", "Together these used 54 vCPU-minutes."]}}